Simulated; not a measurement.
{"formula": "Rb3ReBr2F6", "space_group": "C2/m", "property": "relaxed structure and formation energy", "method": {"name": "r²SCAN", "program": "dft", "known_error": "On oxides and halides in our tests, it missed measured formation enthalpies by 0.07 eV per atom and volumes by 1% on average. Its competing phases and elements may have used any of our builds. Put on one zero, their energies agreed within 0.13 meV per atom in nine of ten, but about one magnetic run in fifty ended in another state."}, "notes": ["The values with spin–orbit coupling rest on a further run, with no atom moved and the spins started along c. All the others leave it out.", "The hull is built from a list of measured and predicted phases of these elements, in the same method. Most of those were relaxed by a learned potential and then loosely by DFT, which in a few left the potential's cell as it was.", "In our tests the cohesive energies of 22 transition metals missed by 0.4 eV per atom on average, and a compound carries its elements' errors in proportion.", "A label such as Rb1 counts that element's sites, in the structure's order.", "The formation energy is relative to bcc Rb, hcp Re, solid Br₂ and F₂ molecules.", "Our list of phases has no other structure of this formula, so none was compared.", "The magnetic orders were compared without spin–orbit coupling, which is strong on Re, and can change which is lowest.", "r²SCAN can choose the wrong magnetic order, or give one to a crystal that really has none."], "caution": "Some of these results are doubtful; see the notes after them.", "structure": {"cell": {"a": 16.564, "b": 7.918, "c": 5.306, "beta": 91.22}, "sites": [["Rb", "2a", 0, 0, 0], ["Rb", "4f", 0.25, 0.25, 0.5], ["Re", "2d", 0, 0.5, 0.5], ["Br", "4i", 0.1965, 0, 0.9971], ["F", "4i", 0.3832, 0, 0.5189], ["F", "8j", 0.0071, 0.3298, 0.7445]], "relaxed_in": "r²SCAN", "before_relaxation": {"source": "a calculated one from the Alexandria database", "space_group": "C2/m", "cell": {"a": 16.823, "b": 8.092, "c": 5.244, "beta": 93.77}, "sites": [["Rb", "2a", 0, 0, 0], ["Rb", "4f", 0.25, 0.25, 0.5], ["Re", "2d", 0, 0.5, 0.5], ["Br", "4i", 0.1953, 0, 0.9914], ["F", "4i", 0.3881, 0, 0.5701], ["F", "8j", 0.0224, 0.328, 0.7447]]}}, "values": {"formation_energy_eV_per_atom": -2.365, "energy_above_hull_meV_per_atom": 72, "cohesive_energy_eV_per_atom": 3.84, "band_gap_eV": 0.49, "gap_is_direct": false, "least_direct_gap_eV": 0.51, "density_g_per_cm3": 3.42, "volume_Å3_per_atom": 28.99, "magnetic_order": "ferromagnetic", "kind_of_order_is_decided_in_this_method": false, "net_moment_μB_per_formula_unit": 2.0, "formation_energy_with_spin_orbit_eV_per_atom": -2.363, "band_gap_with_spin_orbit_eV": 0.52, "dimensions_of_bonding": 3, "is_polar": false, "nearest_neighbours_Å": {"Re–F": 1.87, "Rb–F": 2.95, "Rb–Br": 3.25}, "neighbours": {"Rb1": "4 F at 2.95 Å and 2 Br at 3.25 Å", "Rb2": "2 F at 2.96 Å (180° apart) and 4 Br (2 at 3.42 and 2 at 3.43 Å) [RbF₂Br₄ octahedron, angles 78 to 102°]", "Re": "6 F (4 at 1.87 and 2 at 1.94 Å) [ReF₆ octahedron]", "Br": "5 Rb (1 at 3.25, 2 at 3.42 and 2 at 3.43 Å)", "F1": "1 Re at 1.94 Å and 2 Rb at 2.96 Å", "F2": "1 Re at 1.87 Å and 1 Rb at 2.95 Å"}, "shortest_distances_of_other_pairs_Å": {"Rb–Rb": 3.96}, "lowest_mixture_of_other_formulas": [{"formula": "Rb2ReF7", "space_group": "Pmmn", "share_of_atoms": 0.714, "formation_energy_eV_per_atom": -2.76, "structure_is_by_analogy": true}, {"formula": "RbBr", "space_group": "Fm-3m", "share_of_atoms": 0.155, "formation_energy_eV_per_atom": -1.989, "structure_is_from": "the Materials Project"}, {"formula": "Rb2ReBr6", "space_group": "Fm-3m", "share_of_atoms": 0.107, "formation_energy_eV_per_atom": -1.234, "structure_is_by_analogy": true}, {"formula": "RbBr3", "space_group": "Pnma", "share_of_atoms": 0.024, "formation_energy_eV_per_atom": -1.064, "structure_is_by_analogy": true}], "energy_above_that_mixture_meV_per_atom": 72}, "notes_on_the_results": {"notes": ["DFT reaches this structure both by itself and after a learned potential has taken the relaxation's first steps. No distortion of lower symmetry was looked for, except any that an order of spins or orbitals brings, so the crystal may be unstable against one.", "The lowest orders that were compared lie within 1 meV per magnetic atom of each other, so in this method the crystal would order only below about 10 K, if at all, unless other pairs of spins couple more strongly.", "The magnetic order is undecided, since the lowest states are too close to rank with confidence.", "The band gap is indirect, from the zone-boundary point k = (1, 0, −0.5) to the zone-boundary point k = (1, 0, 0). Both edges of the gap belong to the majority spin. The least direct gap within one spin lies at the zone-boundary point k = (1, 0, 0). Here k is in the reciprocal axes of the conventional cell.", "Without a U, the gap in r²SCAN of a compound with moments on an open d shell can be several times too narrow."]}, "run_times": {"relaxation_and_ground_state": ["The learned potential PET-MAD, first guess at the structure, which DFT may not use (12 atoms): 11 s on 4 vCPUs (Intel Xeon).", "r²SCAN single point, 5 runs (12 atoms): from 7 s (60 k-points, light settings) to 17 s (24 k-points, spin-polarised) on 4 vCPUs, summing to 51 s.", "r²SCAN single point, 10 runs (spin-polarised): from 4 s (12 atoms, 72 k-points, light settings) to 22 s (24 atoms, 64 k-points) on 16 vCPUs, summing to 2.1 min.", "r²SCAN relaxation, 5 runs (12 atoms, spin-polarised): from 10 s (120 k-points, 2 steps) to 72 s (60 k-points, 8 steps) on 16 vCPUs, summing to 2.2 min.", "r²SCAN single point with band energies, 3 runs (12 atoms, spin-polarised): from 11 s (128 k-points, bands at 18 k-points) to 13 s (48 k-points, bands at 13 k-points) on 16 vCPUs, summing to 37 s.", "r²SCAN+SOC single point with band energies (12 atoms, 48 k-points, bands at 13 k-points): 26 s on 16 vCPUs (Intel Xeon).", "Together these used 89 vCPU-minutes."]}}